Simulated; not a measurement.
{"property": "core-level binding energies and their shifts (XPS)", "surface": "Ru(0001), with a quarter layer of O in hcp hollows (2×2)", "species": "MoO2Cl2 (dichlorodioxomolybdenum), adsorbed whole. Its Mo is bonded to 1 O of the surface; 2 of its Cl are each bonded to 1 Ru of the surface; 1 of its O is bonded to 2 Ru of the surface.", "structure_from": "r²SCAN+rVV10 in our DFT code relaxed it, after a search with a learned potential. It's the lowest structure found in which the adsorbate stays whole, but the search also met a lower product of a reaction. In that functional it lies at -2.51 eV from the clean slab and the free adsorbate.", "series": ["Core levels after adsorption of compounds of Mo on Ru(0001), with a quarter layer of O in hcp hollows (2×2), changing the ligands", "Core levels after adsorption of MoO2Cl2 on metals with adsorbed O, changing the metal, with its usual cover of O", "Core levels after adsorption of MoO2Cl2 on the metals, nitrides and oxides that meet in selective deposition, changing the surface", "Core levels after adsorption of MoO2Cl2 on Ru(0001), changing how the surface is ended"], "slab": "The slab was cut from the bulk crystal, with 4 atomic layers. The lowest 2 are held at the bulk's places. Here its cell has 64 Ru, 6 O, Mo and 2 Cl in all, on 1.01 nm², which makes 0.99 of the added species per nm².", "definition": "A binding energy is the energy that takes one electron out of that atom's core shell, with the other electrons relaxed and the nuclei held, as in the main line of an X-ray photoelectron spectrum (XPS). It counts from the Fermi level. For a shift from a gas, the clean face's work function is added. A shift is this line less the other, so that a positive one is a higher binding energy. Its initial-state part is the change in the depth of the shell's Kohn–Sham level without a hole, and its final-state part is the rest, which is negative where the hole is better screened. Satellites, multiplets and vibrations are left out.", "method": "Plane-wave PAW DFT in VASP 6.6.1, in r²SCAN, RPBE and PBEsol, all on that one structure, with a cutoff of 450 eV, real-space projectors, Gaussian smearing of 0.15 eV, a shifted 3×3 mesh, and the Coulomb kernel cut off across the vacuum. The PAW files are Ru, O, Mo_sv and Cl_GW. Each energy is the difference of two self-consistent total energies, with and without the hole (ΔSCF). The hole is spherical and has no spin, and the rest of the core is frozen. The runs are spin-polarised, with a free moment. The electron goes to the Fermi level. Our own classical correction, for a charge and its mirror image with the calculated dipole, takes out the repulsion of the hole's periodic images. Where a run lost the species' moment, it was started again with a moment held at first and then freed, and the lower state is used, unless that start failed or strongly magnetised the slab. Charges are Bader's, from critic2, and count the hole's own. They're only a rough guide to a shift, since a hole makes its atom's basin swell, and the border between two atoms of one element moves easily. So a species' gain of Bader electrons overstates what the hole draws from the slab, most of all where its atom is bonded to the surface. A bond here is a distance within about 0.4 Å of the sum of two covalent radii.", "scale": "The calculation gives only differences, so each functional is made to match one measured line of each element, which no shift depends on: Mo 3d5/2 at 227.9 eV from the Fermi level in molybdenum (as given by the X-Ray Data Booklet); Cl 2p3/2 at 207.39 eV in HCl gas (as given by Beach, 1985); O 1s at 539.9 eV in H2O gas (as given by Ozaki et al., 2016); Ru 3d5/2 at 280 eV from the Fermi level in ruthenium (as given by the X-Ray Data Booklet).", "known_errors": "Our lab check was on faces of metals, clean and with atoms or small molecules. r²SCAN missed 19 measured shifts of the substrate's own top atoms by 0.07 eV on average, or 20% of their mean size (RPBE by 0.06 eV and PBEsol by 0.06 eV), and by 0.1 at most, and had the right sign in 15 of the 15 of 0.2 eV or more. It missed 34 binding energies by 0.20 eV on average, or 0.05% (RPBE by 0.26 eV and PBEsol by 0.27 eV), and by 0.7 at most. In a change of those from one species or surface to another it missed by 0.29 eV, or 23% of the changes' mean size. That met our own marks. It had no case like this one, with such a species on this sort of substrate, so these values' errors may be larger. A transition metal's own line in a compound is less sure: r²SCAN missed 6 measured shifts of Ti, Cr, Fe and Co between gases by 0.45 eV on average, or 18% (HSE06 by 0.30 eV). The scale of Mo is set in a metallic crystal, and carries over to other materials less well. On such scales r²SCAN's binding energies of gases were off from measurements by -0.1 to +0.1 eV for Sn, -1.2 to -0.3 eV for Ti, -1.1 to -0.3 eV for Cr, +0.3 to +0.4 eV for Fe and +0.2 to +0.9 eV for Co (at most 0.3%), and no other element was tested. A distance between such a line and another element's has that error too, and shifts between like compounds should be surer. On the molecules by which we chose the PAW files, r²SCAN's shifts differed on average from those of all-electron PySCF, whose whole core relaxes, by 0.17 eV for Mo (3%; 4 molecules; 0.04 eV in the final-state part alone), 0.09 eV for Cl (3%; 7 molecules; 0.03 eV in the final-state part alone), 0.03 eV for O (2%; 8 molecules; 0.05 eV in the final-state part alone) and 0.34 eV for Ru (5%; 3 molecules; 0.07 eV in the final-state part alone). In tests on Al, Cu or Ru, a line moved by 0.02 eV on average and 0.07 at most with the holes twice as far apart, at the same coverage (6 holes, in PBEsol); by 0.01 eV on average and 0.02 at most with a finer k-mesh (6 holes, in PBEsol); by 0.04 eV on average and 0.14 at most with a cutoff of 600 eV and exact projectors (6 holes, in r²SCAN). At the top of a tall species the holes' distance moved one by 0.11 eV. No thicker slab of a metal was tested. No shift of a surface species from a free molecule was checked against measurements, and such a one also has the error of the face's vacuum level. The lines are for this coverage, and include the field of the species in the other cells. In three PBEsol tests outside metals, a quarter of the coverage moved a line by 0.14 to 0.37 eV, or 14 to 27% of the species' change to the vacuum level. A line also depends on its structure: bonds 0.02 Å shorter moved one molecule's Hf 4f by 0.22 eV.", "substrate": {"about": "Its own lines are of a hole in a supercell of 96 atoms of the bulk crystal, at the slab's calculated lattice. The scales' crystals have lattices of their own, so even a pure metal's line can differ a little from the one that sets its scale.", "binding_energy_eV": {"Ru 3d5/2": {"r²SCAN": 279.99, "RPBE": 280.0, "PBEsol": 279.99}}, "clean_face's_work_function_eV": {"r²SCAN": 5.21, "RPBE": 5.02, "PBEsol": 5.3}, "work_function_with_the_species_in_r²SCAN_eV": 5.69}, "lines": [{"line": "Mo 3d5/2", "atom": "Mo1", "which_is": "Mo in MoO2Cl2, bonded to 2 O and 2 Cl, and to O of the surface", "atoms_like_it_with_itself": 1, "bond_lengths_ang": {"O": [1.67, 1.91], "Cl": [2.48, 2.48], "surface O": [2.01]}, "height_over_the_clean_face's_outermost_heavy_atom_ang": 1.4, "doubt": "The atom has a moment, so its measured line is split by the hole's spin, and this is only about the mean of those parts.", "binding_energy_eV": {"r²SCAN": 229.53, "RPBE": 229.33, "PBEsol": 229.3}, "shifts": [{"from": "free MoO2Cl2's Mo bonded to 2 O and 2 Cl", "eV": {"r²SCAN": -4.87, "RPBE": -4.8, "PBEsol": -4.54}, "initial-state_part_in_r²SCAN_eV": -0.96, "final-state_part_in_r²SCAN_eV": -3.91}], "in_r²SCAN": {"bader_charge_without_and_with_the_hole_e": [2.26, 1.86], "species'_gain_of_bader_electrons_with_the_hole": 1.11, "moment_without_and_with_the_hole_muB": [0.72, 0.0], "correction_for_the_hole's_images_already_included_eV": 0.0}}, {"line": "Cl 2p3/2", "atom": "Cl2", "which_is": "Cl in MoO2Cl2, bonded to Mo, and to Ru of the surface", "atoms_like_it_with_itself": 2, "bond_lengths_ang": {"Mo": [2.48], "surface Ru": [2.43]}, "height_over_the_clean_face's_outermost_heavy_atom_ang": 1.2, "binding_energy_eV": {"r²SCAN": 198.37, "RPBE": 198.41, "PBEsol": 198.44}, "shifts": [{"from": "free MoO2Cl2's Cl bonded to Mo", "eV": {"r²SCAN": -2.97, "RPBE": -2.99, "PBEsol": -2.82}, "initial-state_part_in_r²SCAN_eV": -0.33, "final-state_part_in_r²SCAN_eV": -2.64}], "in_r²SCAN": {"bader_charge_without_and_with_the_hole_e": [-0.51, 0.01], "species'_gain_of_bader_electrons_with_the_hole": 0.61, "correction_for_the_hole's_images_already_included_eV": -0.01}}, {"line": "O 1s", "atom": "O3", "which_is": "O in MoO2Cl2, bonded to Mo, and to 2 Ru of the surface", "atoms_like_it_with_itself": 1, "bond_lengths_ang": {"Mo": [1.91], "surface Ru": [2.16, 2.16]}, "height_over_the_clean_face's_outermost_heavy_atom_ang": 0.6, "binding_energy_eV": {"r²SCAN": 529.8, "RPBE": 529.89, "PBEsol": 530.13}, "shifts": [{"from": "free MoO2Cl2's O bonded to Mo", "eV": {"r²SCAN": -3.38, "RPBE": -3.33, "PBEsol": -3.03}, "initial-state_part_in_r²SCAN_eV": -0.32, "final-state_part_in_r²SCAN_eV": -3.06}], "in_r²SCAN": {"bader_charge_without_and_with_the_hole_e": [-0.97, -0.7], "species'_gain_of_bader_electrons_with_the_hole": 0.77, "correction_for_the_hole's_images_already_included_eV": 0.0}}, {"line": "O 1s", "atom": "O4", "which_is": "O in MoO2Cl2, bonded to Mo", "atoms_like_it_with_itself": 1, "bond_lengths_ang": {"Mo": [1.67]}, "height_over_the_clean_face's_outermost_heavy_atom_ang": 3.1, "binding_energy_eV": {"r²SCAN": 529.63, "RPBE": 529.81, "PBEsol": 529.98}, "shifts": [{"from": "free MoO2Cl2's O bonded to Mo", "eV": {"r²SCAN": -3.55, "RPBE": -3.42, "PBEsol": -3.18}, "initial-state_part_in_r²SCAN_eV": -0.39, "final-state_part_in_r²SCAN_eV": -3.16}], "in_r²SCAN": {"bader_charge_without_and_with_the_hole_e": [-0.75, -0.59], "species'_gain_of_bader_electrons_with_the_hole": 0.97, "correction_for_the_hole's_images_already_included_eV": -0.01}}, {"line": "Ru 3d5/2", "atom": "Ru5", "which_is": "surface Ru bonded to O and 9 Ru, and to O of the species", "atoms_like_it_with_itself": 2, "bond_lengths_ang": {"O": [2.03], "Ru": "2.52 to 2.88", "species O": [2.16]}, "height_over_the_clean_face's_outermost_heavy_atom_ang": -1.1, "binding_energy_eV": {"r²SCAN": 280.18, "RPBE": 280.15, "PBEsol": 280.15}, "shifts": [{"from": "the substrate's own line", "eV": {"r²SCAN": 0.19, "RPBE": 0.15, "PBEsol": 0.15}, "initial-state_part_in_r²SCAN_eV": 0.26, "final-state_part_in_r²SCAN_eV": -0.07}], "in_r²SCAN": {"bader_charge_without_and_with_the_hole_e": [0.43, 0.09], "correction_for_the_hole's_images_already_included_eV": 0.0}}, {"line": "O 1s", "atom": "O6", "which_is": "surface O bonded to 3 Ru, and to Mo of the species", "atoms_like_it_with_itself": 1, "bond_lengths_ang": {"Ru": [2.11, 2.19, 2.19], "species Mo": [2.01]}, "height_over_the_clean_face's_outermost_heavy_atom_ang": 0.3, "binding_energy_eV": {"r²SCAN": 530.5, "RPBE": 530.57, "PBEsol": 530.84}, "in_r²SCAN": {"bader_charge_without_and_with_the_hole_e": [-1.02, -0.72], "correction_for_the_hole's_images_already_included_eV": 0.0}}, {"line": "Ru 3d5/2", "atom": "Ru7", "which_is": "surface Ru bonded to 9 Ru, and to Cl of the species", "atoms_like_it_with_itself": 2, "bond_lengths_ang": {"Ru": "2.58 to 2.73", "species Cl": [2.43]}, "height_over_the_clean_face's_outermost_heavy_atom_ang": -1.2, "binding_energy_eV": {"r²SCAN": 279.7, "RPBE": 279.73, "PBEsol": 279.76}, "shifts": [{"from": "the substrate's own line", "eV": {"r²SCAN": -0.3, "RPBE": -0.27, "PBEsol": -0.23}, "initial-state_part_in_r²SCAN_eV": -0.27, "final-state_part_in_r²SCAN_eV": -0.03}], "in_r²SCAN": {"bader_charge_without_and_with_the_hole_e": [0.12, -0.18], "correction_for_the_hole's_images_already_included_eV": 0.0}}], "agreement_of_the_functionals": {"shifts_whose_sign_they_agree_on": 6, "shifts_whose_sign_they_disagree_on": 0, "their_mean_span": "0.22 eV, or 9% of the shifts' mean size"}, "clean_face's_top_atoms'_binding_energies_in_r²SCAN_eV": ["O bonded to 3 Ru, 0.0 Å deep: 530.12", "Ru bonded to O and 9 Ru, 1.1 Å deep: 280.10", "Ru bonded to 9 Ru, 1.2 Å deep: 279.49", "Ru bonded to 12 Ru, 3.2 Å deep: 280.20"], "structure": {"about": "In Å, with z along the outward normal. The atoms with lines are numbered, and the rest of the species and the slab's nearest atoms follow.", "cell_ang": [[10.788, 0.0, 0.0], [-5.394, 9.343, 0.0], [0.0, 0.0, 21.0]], "atoms": ["Mo1 0.00 0.00 0.00", "Cl2 -2.47 -0.15 -0.19", "O3 0.00 1.73 -0.81", "O4 -0.01 -0.09 1.67", "Ru5 1.26 2.08 -2.53", "O6 0.00 -1.64 -1.15", "Ru7 -2.68 -0.23 -2.61", "Cl 2.46 -0.15 -0.19", "O 2.74 2.92 -1.43", "Ru 0.00 -0.28 -2.75", "Ru -1.26 2.07 -2.53", "Ru 1.39 -2.58 -2.55", "Ru -1.39 -2.58 -2.56", "Ru 2.67 -0.23 -2.61", "Ru 0.00 2.87 -4.63", "Ru -2.70 -1.80 -4.65", "Ru -4.07 0.57 -4.63", "Ru -1.36 0.59 -4.68", "Ru 1.36 0.59 -4.68", "Ru -3.96 -2.61 -2.55", "Ru 2.70 2.90 -4.68", "Ru -0.01 4.48 -2.63", "Ru -5.40 -0.13 -2.56", "Ru -4.13 2.08 -2.55", "Ru 2.69 4.54 -2.55", "Ru 4.13 2.08 -2.55", "O -2.74 2.93 -1.43", "O -5.39 -1.79 -1.44", "Ru 0.00 -4.87 -2.64", "Ru 0.00 -1.81 -4.73"]}, "run_times": ["the ground state of a slab in VASP, in PBEsol and then RPBE and then r²SCAN (73 atoms): 2,528 s on 16 vCPUs (AMD EPYC).", "the ground state of a slab in VASP, in r²SCAN and then RPBE and then PBEsol (73 atoms): 2,237 s on 16 vCPUs (AMD EPYC).", "a core hole of a slab in VASP, in PBEsol and then RPBE and then r²SCAN, 7 runs (73 atoms): 2,928 to 5,957 s each on 16 vCPUs (AMD EPYC, Intel Xeon).", "a core hole of a slab in VASP, in r²SCAN and then RPBE and then PBEsol, 3 runs (73 atoms): 5,723 to 7,875 s each on 16 vCPUs (AMD EPYC, Intel Xeon)."]}